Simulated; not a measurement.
{"material": "amorphous Al₃₉Zn₃₇Si₂₄ oxide", "family": "silicate glasses and oxynitrides", "design": {"base": "Al", "second": "Si", "second_percent": 24, "third": "Zn", "third_percent": 37, "fourth": null, "fourth_percent": 0, "nitrogen": 0}, "nominal_atomic_percent": {"Al": 16.02, "O": 58.93, "Si": 9.86, "Zn": 15.2}, "method": "The learned potential PET-MAD-S 1.6 cooled 6 melts of about 100 atoms (starting temperature 3600 to 4300 K) at 79 to 95 K/ps, with its pressure corrected to DFT's, to 45% of their starting temperature, and then to 300 K in a few ps. r²SCAN+rVV10 then relaxed each glass's atoms and volume at 0 K. Springs kept the hot anions from pairing. So fast a quench leaves more disorder than a real glass has, and the composition may really crystallise or unmix. VASP then calculated the cells in r²SCAN+rVV10 at one k-point, without spin. A cell counts as relaxed if no force is over 0.15 eV/Å. A learned potential proposes how the ions follow a strain or a field, and directions in which it slides are pinned. That can leave one cell's modulus a fifth too high. The moduli are Voigt's averages, an upper bound. Neighbours are counted within 1.32 times the cation's usual distance to its three nearest anions, and their means are over the cations. The mean bond length averages each kind of bond's median. The formation energy is from the elements' crystals and molecules, whose runs had their own cutoff and k-meshes, with no correction. The electrons' responses are plain r²SCAN's. The spectrum is of independent electrons on a finer mesh, with the empty bands raised by HSE06's shift. Tauc's line is fitted where α is 30,000 to 200,000 per cm, and no gap is given where it ends well below the cells' lowest transitions. The index is at 633 nm, from ε∞ in a finite field, with that spectrum's dispersion.", "check_against_measurements": {"summary": "Against measurements on dense films and bulk glasses of oxides and oxynitrides, this method's mean error, and its root-mean-square error in a change, were: density 1% low and 5% (45 cases); Young's modulus 18% low and 21% (29 cases); index 1% high and 3% (34 cases); dielectric constant κ 3% low and 37% (76 cases); Tauc gap 13% low and 23% (31 cases, and 1 with no value). Over amorphous materials of all sorts, they were 1% high and 2% for 50 bond lengths, and 1% high and 13% for 53 coordination numbers. No formation energy or thermal conductivity was compared.", "properties": {"density": {"bar": "met", "least_change_taken_as_resolved": "12%"}, "Young's modulus": {"bar": "missed, with an error in a change of 21% (23% among films), against a bar of 11% and 64% for predicting no change", "least_change_taken_as_resolved": "26%"}, "refractive index": {"bar": "missed, with an error in a change of 4.1% among films, against a bar of 3.5% and 19% for predicting no change", "least_change_taken_as_resolved": "7%"}, "dielectric constant κ": {"bar": "missed, with an error in a change of 37% (45% among films), against a bar of 15% and 90% for predicting no change", "least_change_taken_as_resolved": "57%"}, "Tauc gap": {"bar": "missed, with an error in a change of 23%, against a bar of 9% and 39% for predicting no change", "least_change_taken_as_resolved": "26%"}, "mean bond length": {"bar": "missed, with an error in a change of 2.7% among films, against a bar of 2% and 22% for predicting no change", "least_change_taken_as_resolved": "4%"}, "mean coordination number": {"bar": "missed, with an error in a change of 13% (15% among films), against a bar of 10% and 69% for predicting no change", "least_change_taken_as_resolved": "17%"}}}, "density_g_per_cm3": {"mean": 3.636, "standard_error": 0.014, "cells": 6}, "youngs_modulus_gpa": {"mean": 104.473, "standard_error": 4.682, "cells": 5}, "refractive_index": {"mean": 1.694, "standard_error": 0.004, "cells": 4}, "static_dielectric_constant": {"mean": 8.024, "standard_error": 0.143, "cells": 4}, "mean_coordination": {"mean": 4.252, "standard_error": 0.023, "cells": 6}, "mean_bond_length_angstrom": {"mean": 1.828, "standard_error": 0.003, "cells": 6}, "formation_energy_ev_per_atom": {"mean": -2.64, "standard_error": 0.005, "cells": 6}, "reuss_lower_bound_on_youngs_modulus_gpa": 99.799, "neighbours": {"Al": {"O": {"number": 4.365, "median_distance_angstrom": 1.779}}, "O": {"Al": {"number": 1.187, "median_distance_angstrom": 1.779}, "Si": {"number": 0.671, "median_distance_angstrom": 1.633}, "Zn": {"number": 1.105, "median_distance_angstrom": 1.999}}, "Si": {"O": {"number": 4.017, "median_distance_angstrom": 1.633}}, "Zn": {"O": {"number": 4.286, "median_distance_angstrom": 1.999}}}, "notes_on_the_results": {"remarks": ["Cell 5 gave no elastic constants. They came out unstable, which this method's noise can cause.", "HSE06's highest filled and lowest empty levels at Γ, which may be a defect's, lie 4.52, 4.56, 4.51, 3.85 eV apart in the cells. It puts the six levels on each side of the gap 1.30 eV further apart, on average, than r²SCAN does.", "No Tauc gap is given, since the fitted line ends below the cells' lowest transitions.", "The cells' own indices are 1.703, 1.685, 1.687, 1.700, and those cells' mean density is 3.634 g/cm³."]}, "run_times": ["melt and quench on the learned potential PET-MAD-S 1.6 (with VASP's single points, to correct its pressure), 4 runs (100 atoms): 6,218 to 9,581 s each on 4 vCPUs (AMD EPYC).", "r²SCAN+rVV10 relaxation in VASP, 6 runs (97 to 102 atoms): 524 to 2,001 s each on 16 vCPUs (AMD EPYC, Intel Xeon).", "r²SCAN response to a field in VASP, 4 runs (100 to 102 atoms): 1,202 to 1,658 s each on 16 vCPUs (AMD EPYC, Intel Xeon).", "r²SCAN+rVV10 force constants in VASP, 4 runs (100 to 102 atoms): 963 to 1,783 s each on 16 vCPUs (AMD EPYC, Intel Xeon).", "r²SCAN+rVV10 elastic constants in VASP, 5 runs (97 to 102 atoms): 1,878 to 2,167 s each on 16 vCPUs (AMD EPYC, Intel Xeon).", "HSE06 levels in VASP, 4 runs (100 to 102 atoms): 111 to 194 s each on 16 vCPUs (AMD EPYC, Intel Xeon).", "r²SCAN optical spectrum in VASP, 4 runs (100 to 102 atoms): 404 to 962 s each on 16 vCPUs (AMD EPYC).", "melt and quench on the learned potential PET-MAD-S 1.6 (with VASP's single points, to correct its pressure), 2 runs (97 to 102 atoms): 2,617 to 3,135 s each on 16 vCPUs (AMD EPYC).", "r²SCAN+rVV10 elastic constants in VASP, with no result: 2,189 s on 16 vCPUs (AMD EPYC)."]}